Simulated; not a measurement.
{"formula": "Pb15TiO17", "space_group": "Pmm2", "property": "effective masses", "method": {"name": "r²SCAN+rVV10 without spin–orbit coupling or phonons, as the bare bands' conductivity masses, averaged over each edge's carriers at 300 K", "program": "The DFT code and BoltzTraP2 26.3.1", "known_error": "In our tests against HSE06 with spin–orbit coupling, r²SCAN's mean masses were 8% off for the electrons of 12 semiconductors and 13% off for the holes of nine, which were mostly too light."}, "notes": ["The layers lie in the ab plane.", "A carrier's mass is the harmonic mean over directions.", "The distance to the next band is the least at one k-point, among the states within 0.1 eV of the edge.", "Spin–orbit coupling on its heavy atoms can change the masses markedly.", "The calculated cell is nearly 8 copies of a smaller one. That folds the bands, so the next band can be the same one, brought from another wavevector.", "The remaining notes are on the crystal's structure and ground state.", "The gap in r²SCAN+rVV10 is typically 20 to 30% too narrow, by our tests."], "structure": {"cell": {"a": 3.824, "b": 32.884, "c": 4.895}, "sites": [["Pb", "1a", 0, 0, 0], ["Pb", "2g", 0, 0.1264, 0], ["Pb", "2g", 0, 0.2527, 1], ["Pb", "2g", 0, 0.3792, 0.9961], ["Pb", "2h", 0.5, 0.0632, 0.5201], ["Pb", "2h", 0.5, 0.1896, 0.5202], ["Pb", "2h", 0.5, 0.3159, 0.52], ["Pb", "2h", 0.5, 0.4425, 0.4988], ["Ti", "1b", 0, 0.5, 0.9132], ["O", "1b", 0, 0.5, 0.2666], ["O", "1c", 0.5, 0, 0.7419], ["O", "1d", 0.5, 0.5, 0.7923], ["O", "2g", 0, 0.0632, 0.7782], ["O", "2g", 0, 0.1895, 0.7782], ["O", "2g", 0, 0.3159, 0.7779], ["O", "2g", 0, 0.444, 0.7815], ["O", "2h", 0.5, 0.1264, 0.742], ["O", "2h", 0.5, 0.2528, 0.742], ["O", "2h", 0.5, 0.379, 0.74]], "relaxed_in": "r²SCAN+rVV10", "starting_structure": "a calculated one from the Materials Project"}, "values": {"electron_mass_mₑ": 0.55, "electron_masses_by_direction_mₑ": {"along a": 0.33, "along c": 0.43, "along b": 8.5}, "electron_mass_within_layers_mₑ": 0.63, "electron_density_of_states_mass_mₑ": 0.62, "effective_density_of_conduction_states_at_300_K_per_cm3": 1.2e+19, "distance_to_the_next_conduction_band_eV": 0.02, "hole_mass_mₑ": 2.3, "hole_masses_by_direction_mₑ": {"along c": 1.4, "along a": 2.2, "along b": 6.2}, "hole_mass_within_layers_mₑ": 3.2, "hole_density_of_states_mass_mₑ": 2.7, "effective_density_of_valence_states_at_300_K_per_cm3": 1.1e+20, "distance_to_the_next_valence_band_eV": 0.01}, "ground_state": {"method": "r²SCAN+rVV10", "program": "dft", "energy_above_hull_meV_per_atom": 5, "magnetic_order": "none"}, "run_times": {"this_property": ["r²SCAN+rVV10 single point with band energies, 7 runs (33 atoms, 24 k-points): from 17 s (bands at 1 k-point) to 2.9 min (bands at 320 k-points) on 16 vCPUs (AMD EPYC), summing to 12 min.", "BoltzTraP2, band interpolation and Boltzmann transport (33 atoms, 9 bands, 520 irreducible k-points): 7 s on 4 vCPUs (AMD EPYC).", "Together these used 3.1 vCPU-hours."]}}